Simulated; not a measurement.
{"formula": "TlHgCl3", "space_group": "Pnma", "property": "relaxed structure and ground state", "method": {"name": "revPBE", "program": "dft", "in_general": "The crystal is relaxed with density functional theory in a plane-wave PAW code, using revPBE, a GGA functional, with spin. DFT starts from a learned potential's guess (PET-MAD or PET-OMat) where that lies near the starting structure, and from the starting structure too where the guess goes far. A few collinear magnetic orders are tried wherever a moment survives, and the relaxation keeps the starting symmetry unless such an order lowers it. All this is at 0 K, for perfectly ordered crystals, without zero-point energy, spin–orbit coupling, a Hubbard U or long-range dispersion forces.", "caveats": ["Spin–orbit coupling, which is left out, may narrow this gap. In our tests on 202 insulators with thallium, pooled over methods from PBE and r²SCAN to hybrids and G₀W₀, it took 0.15 eV off the gap in the median, and up to 1.0."]}, "values": {"volume_Å3_per_atom": 43.6, "density_g_per_cm3": 3.89, "formation_energy_eV_per_atom": -0.777, "band_gap_eV": 3.01, "least_direct_gap_eV": 3.01, "magnetic_order": "none"}, "structure": {"cell": {"a": 11.251, "b": 4.831, "c": 16.041}, "sites": [["Tl", "4c", 0.0045, 0.25, 0.1233], ["Hg", "4c", 0.3294, 0.25, 0.9725], ["Cl", "4c", 0.2394, 0.25, 0.8419], ["Cl", "4c", 0.3607, 0.25, 0.535], ["Cl", "4c", 0.4357, 0.25, 0.0963]], "relaxed_in": "revPBE", "starting_structure": "a calculated one from the Materials Project", "before_relaxation": {"space_group": "Pnma", "cell": {"a": 9.248, "b": 4.37, "c": 14.073}, "sites": [["Tl", "4c", 0.048, 0.25, 0.1662], ["Hg", "4c", 0.3273, 0.25, 0.9534], ["Cl", "4c", 0.2277, 0.25, 0.7953], ["Cl", "4c", 0.3445, 0.25, 0.5162], ["Cl", "4c", 0.4571, 0.25, 0.1034]]}}, "notes_on_the_results": {"notes": ["Relaxed TlHgCl₃: space group Pnma, 20 atoms in the primitive cell, 43.60 Å³ per atom, 3.89 g/cm³", "Neighbours: Tl has 3 Cl (1 at 3.01 and 2 at 3.18 Å) [distorted TlCl₃ trigonal pyramid; 2 more Cl at 3.70 Å]. Hg has 2 Cl at 2.32 and 2.33 Å (175° apart) [2 more Cl at 3.38 Å]. Cl1 has 1 Hg at 2.33 Å. Cl2 has 3 Tl (1 at 3.01 and 2 at 3.18 Å). Cl3 has 1 Hg at 2.32 Å.", "The strongest bonds, judged by their lengths, form chains and separate HgCl₂ groups, and the shortest contact between those is Hg–Cl at 3.38 Å.", "DFT ends in this structure from a learned potential's guess, which lay near the starting structure.", "Formation energy: −0.777 eV per atom, from hcp Tl (space group P6_3/mmc), fcc Hg (space group Fm-3m; revPBE puts this form 1 meV per atom lower than α-Hg) and Cl₂ molecules.", "Magnetism: no moments survive from a start with parallel spins.", "Band gap (revPBE): 3.01 eV, direct, at the zone-boundary point k = (0.5, 0, 0.5). The valence bands are as high at the zone-boundary point k = (0.5, 0, 0), to within 0.01 eV. Spin–orbit coupling, which is left out, may narrow this gap. In our tests on 202 insulators with thallium, pooled over methods from PBE and r²SCAN to hybrids and G₀W₀, it took 0.15 eV off the gap in the median, and up to 1.0. Here k is in the reciprocal axes of the conventional cell."]}, "run_times": {"this_calculation": ["revPBE single point (20 atoms, 16 k-points, spin-polarised): 12 s on 4 vCPUs (AMD EPYC).", "revPBE relaxation, 2 runs (20 atoms): 11 s (12 k-points, 2 steps) and 44 s (16 k-points, 13 steps) on 4 vCPUs (AMD EPYC).", "revPBE relaxation (20 atoms, 48 k-points, 2 steps): 16 s on 16 vCPUs (Intel Xeon).", "revPBE single point with band energies, 2 runs (20 atoms, 12 k-points): 10 s (bands at 41 k-points) and 12 s (bands at 22 k-points) on 16 vCPUs (AMD EPYC).", "revPBE single point with band energies (20 atoms, 12 k-points, bands at 14 k-points): 13 s on 4 vCPUs (AMD EPYC).", "Together these used 15 vCPU-minutes."]}}